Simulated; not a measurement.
{"formula": "Ru2Sb3P", "space_group": "Pm", "property": "orbital make-up of the electronic states", "method": {"name": "r²SCAN, with Löwdin's projections of the states", "program": "our DFT code", "known_error": "In our tests on 61 crystals, our DFT code and VASP agreed within 0.05 eV on a centre and 1 point on a share nine times in ten, but another choice of orbitals often changes a share by 10 to 60% of itself, and typically moves a centre by 0.1 eV, or by 0.3 for an early metal's d and 0.7 for a metal's p."}, "notes": ["Our DFT code projects the states on free atoms' orbitals, made orthogonal by Löwdin's method, and our own script averages over energy, so counts and shares are approximate.", "A shell's centre is the mean energy of the middle 80% of its filled states, over all its element's atoms, and its marks are the means around their 10% and 90% points. Its count includes its share of the bonds, so a formally empty shell has one too.", "Energies are from the valence-band top, and states are counted down to −12 eV, or −17 for Sb 5s, Sb 5p and P 3p. A shell may have gaps between its marks, so its centre is a mean and needn't be a level. Weight in a distant band can pull a mark far out, and the centre too.", "The shares of the highest filled and the lowest empty state are means over any states that are degenerate with them. Those within 0.3 eV can differ, since a flatter band nearby can outweigh that state.", "The rest of the states lies in shells that aren't named, such as most elements' outer s, or in no orbital, as between the atoms. Most metals' empty p shells aren't projected on, so their neighbours' counts and shares take in part of that weight.", "These states are calculated without spin–orbit coupling, which would split Sb 5p."], "caution": "The crystal's structure or ground state is in some doubt; see the notes after the results.", "values": {"filled_shells": {"Ru 4d": {"electrons_per_atom": 7.5, "centre_eV": -2.5, "lower_mark_eV": -5.2, "upper_mark_eV": -0.9}, "Sb 5s": {"electrons_per_atom": 1.6, "centre_eV": -9.46, "lower_mark_eV": -11.9, "upper_mark_eV": -4.4}, "Sb 5p": {"electrons_per_atom": 3.2, "centre_eV": -3.4, "lower_mark_eV": -7.5, "upper_mark_eV": -0.8}, "P 3p": {"electrons_per_atom": 3.4, "centre_eV": -3.58, "lower_mark_eV": -6.1, "upper_mark_eV": -1.2}}, "shares_within_0.3_eV_of_the_valence_band_top_percent": {"Sb 5p": 58, "Ru 4d": 29, "P 3p": 7, "Sb 5s": 2, "the rest": 4}, "shares_within_0.3_eV_of_the_conduction_band_bottom_percent": {"Ru 4d": 64, "Sb 5p": 26, "P 3p": 6, "Sb 5s": 2, "the rest": 2}, "shares_of_the_highest_filled_state_percent": {"Sb 5p": 73, "Ru 4d": 14, "Sb 5s": 5, "P 3p": 4, "the rest": 4}, "shares_of_the_lowest_empty_state_percent": {"Ru 4d": 67, "Sb 5p": 27, "P 3p": 4, "Sb 5s": 1, "the rest": 1}}, "structure": {"cell": {"a": 5.785, "b": 3.141, "c": 6.535, "beta": 92.05}, "sites": [["Ru", "1a", 0, 0, 0], ["Ru", "1b", 0.4575, 0.5, 0.4652], ["Sb", "1a", 0.1529, 0, 0.6305], ["Sb", "1a", 0.7867, 0, 0.3438], ["Sb", "1b", 0.6365, 0.5, 0.8585], ["P", "1b", 0.2821, 0.5, 0.1288]], "relaxed_in": "r²SCAN", "starting_structure": "a calculated one from the Open Quantum Materials Database"}, "ground_state": {"method": "r²SCAN", "program": "our DFT code", "energy_above_hull_meV_per_atom": 88, "magnetic_order": "none"}, "notes_on_the_results": {"notes": ["The remaining notes are on the crystal's structure and ground state.", "In r²SCAN, a gap as narrow as this crystal's is often half the real one, or less."]}, "run_times": {"this_property": ["Our DFT code, r²SCAN single point with density of states (6 atoms, 225 k-points, 1,620-point k-mesh for the density of states): 26 s on 16 vCPUs (AMD EPYC)."]}}